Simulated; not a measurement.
{"formula": "Fe3Si", "space_group": "I4/mmm", "property": "magnetic ground state among collinear orders", "method": {"name": "r²SCAN", "program": "dft", "known_error": "On metals of V to Ni other than oxides and halides in our tests, it told rightly whether a magnet has a net moment or is an antiferromagnet in 82 of 96, made strong magnets' net moments 14% too large on average, and gave moments to 13 of 22 that have no magnetic order. Its competing phases and elements may have used any of our builds. Put on one zero, their energies agreed within 0.13 meV per atom in nine of ten, but about one magnetic run in fifty ended in another state."}, "notes": ["The moments are spins alone, and a site's is that within a sphere whose radius is about 0.4 of its atom's shortest bond.", "A label such as Fe1 counts that element's sites, in the structure's order.", "Moments that are too large can reverse the polarisation's sign, as they do in iron.", "r²SCAN puts the magnetic metals Cr, Fe and Co too low in energy beside many of their compounds, so one that has been made can seem unstable, most of all where that element is among its competing phases.", "In our tests r²SCAN made most magnetic metals' net moments too large, a few by over half. A weak moment can be several times too large, and even a large one may not be real."], "caution": "Some of these results are doubtful; see the notes after them.", "structure": {"cell": {"a": 3.573, "c": 14.48}, "sites": [["Fe", "4c", 0, 0.5, 0], ["Fe", "4d", 0, 0.5, 0.25], ["Fe", "4e", 0, 0, 0.1215], ["Si", "4e", 0, 0, 0.3714]], "relaxed_in": "r²SCAN", "starting_structure": "a calculated one from the Alexandria database"}, "values": {"magnetic_order": "ferromagnetic", "kind_of_order_is_decided_in_this_method": true, "net_moment_μB_per_formula_unit": 7.41, "magnetisation_T": 1.87, "site_moments_μB": {"Fe1": 2.61, "Fe2": 2.58, "Fe3": 2.58, "Si": -0.14}, "spin_polarisation_at_fermi_level_percent": -25, "list_of_orders": [{"order": "parallel spins", "energy_meV_per_magnetic_atom": 0}, {"order": "spins opposed in half of the Fe2–Fe3 pairs at 2.47 Å and none of the Fe1–Fe3 pairs at 2.48 Å", "energy_meV_per_magnetic_atom": 79}, {"order": "spins opposed in 1/4 of the Fe2–Fe3 pairs at 2.47 Å and 1/4 of the Fe1–Fe3 pairs at 2.48 Å", "energy_meV_per_magnetic_atom": 95}, {"order": "spins opposed in all of the Fe2–Fe3 pairs at 2.47 Å and none of the Fe1–Fe3 pairs at 2.48 Å", "energy_meV_per_magnetic_atom": 137}]}, "measured": ["Measured on Fe3Si (Fm-3m): net moment 1.2 μB/atom (roughly).", "Measured on Fe3Si (Fm-3m): saturation magnetisation 1.24 T.", "Measured on Fe3Si (D0_3, Fm-3m): saturation moment per atom 1.27 μB (6.5 K, bulk, prepared at 800 C).", "Measured on Fe3Si (Fm-3m): saturation moment per atom 1.2 μB (saturation magnetization)."], "ground_state": {"method": "r²SCAN", "program": "dft", "energy_above_hull_meV_per_atom": 20}, "notes_on_the_results": {"notes": ["By their coarse meshes of k-points, the list's energies can be several meV off.", "The polarisation is averaged over about 0.1 eV, and is negative since it favours the minority spin.", "The crystal lies 20 meV per atom above another structure of this formula, one from our own calculations in space group Pm-3n.", "This is the lowest state found from 21 collinear starts. The list's distances and energies, per Fe, are from rougher runs with fewer k-points, on the structure to which parallel spins first relaxed. One opposed order ends in a cell of another shape, which differs from this one by a strain of up to 21%, and lies 85 meV per Fe above this state. That isn't a coupling of the spins. The list leaves out further states, from +113 up."]}}